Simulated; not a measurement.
{"title": "Diffusion of Ge through HfB₂, as an interstitial", "series": ["Ge in conducting borides, oxides and phosphides, between the sites", "Guests in HfB₂, between the sites"], "method": "Plane-wave PAW DFT in our DFT code, in a neutral periodic cell of the ideal crystal, of fixed size, at 0 K, with no zero-point energy or spin–orbit coupling. The learned potentials PET-MAD-S 1.6 and PET-OMat-S 1.0 proposed starting structures, and give none of the values. r²SCAN relaxed them with quicker settings: a 2×2×2 k-mesh, a smearing of 0.2 eV, coarser grids, larger cores for a host's late metals, and plane waves that fade out around 390 eV. r²SCAN's energies are single points at those structures, on a 5×5×5 mesh (interpolated from a coarser one) with that cutoff at 390 eV and a search for lower electronic and magnetic states, and are extrapolated from a smearing of 0.1 eV to none. PBEsol, RPBE and optB86b-vdW gave single points on the coarse mesh, with spin only where r²SCAN has moments and with those structures stretched to each one's own lattice, and take r²SCAN's correction for the mesh.", "search": "As the barrier was high, each potential led a search of its own. In the one that is kept, the potential found 25 forms and tried 128 paths between them. Over both, r²SCAN made 91 relaxations, screened the saddles that could matter by single points, and made 76 climbing-image elastic bands, from bent starts. No saddle's vibrations were calculated. The search lets the guest push out a host atom that stays near, but adds no other defect to the ideal crystal. This is diffusion through the perfect lattice, while in a real film grain boundaries are often much faster.", "definitions": "The migration barrier is the highest saddle of the lowest path found on which the guest can travel without end, over the defect's lowest form. The highest saddle over the guest's own element is the solution energy plus the barrier. The guest comes from diamond-cubic Ge. A relaxation volume is by how much the defect would swell the crystal at a fixed shape (which the bulk modulus also assumes), and directions are on the conventional cell's three axes.", "known_errors": "Interstitials' barriers in compounds haven't been checked against measurements. In tests, a final mesh 1.6 times as dense moved 9 barriers by 0.01 eV on average (0.4% of their size, and 0.03 eV at most), and 21 vacancies' formation energies by 0.03 eV on average (1.4% of their size, and 0.13 eV at most). Cells of twice the size moved 14 barriers by 0.09 eV on average (3.0% of their size, and 0.39 eV at most), and 12 vacancies' formation energies by 0.07 eV on average (2.3% of their size, and 0.29 eV at most). VASP in our DFT code's place moved 7 barriers by 0.01 eV on average (0.3% of their size, and 0.02 eV at most), and 4 vacancies' formation energies by 0.01 eV on average (0.3% of their size, and 0.02 eV at most). The search can miss a lower path or form. Of 53 routes that a test searched again, twice as hard and with other potentials, 4 ended with a saddle or a resting form over 0.1 eV lower, and 2 with one that much higher, by up to 23% of the barrier. ", "host": {"name": "HfB₂", "structure": "AlB₂ type", "space_group": "P6/mmm (191)", "r²SCAN lattice constants, Å": [3.137, 3.137, 3.479], "r²SCAN bulk modulus, GPa": 258, "supercell": "192 sites, at least 12.55 Å from their images", "formation energy, eV per atom": {"r²SCAN": -1.07, "PBEsol": -1.08, "RPBE": -0.98, "optB86b-vdW": -1.04}, "r²SCAN mean Bader charges, e": {"Hf": 1.7, "B": -0.85}, "r²SCAN chemical potentials, in eV from the pure elements'": {"Hf-rich": {"Hf": 0.0, "B": -1.6}, "B-rich": {"Hf": -3.21, "B": 0.0}}}, "values": {"migration barrier, eV": {"r²SCAN": 4.75, "PBEsol": 4.67, "RPBE": 4.54, "optB86b-vdW": 4.62}, "solution energy, eV": {"r²SCAN": 10.11, "PBEsol": 9.86, "RPBE": 9.7, "optB86b-vdW": 9.76}, "highest saddle over the guest's own element, eV": {"r²SCAN": 14.86, "PBEsol": 14.52, "RPBE": 14.24, "optB86b-vdW": 14.38}, "directions": "That barrier is for travel within the (0 0 1) plane or any equivalent.", "migration barrier in all three dimensions (an upper bound), eV": {"r²SCAN": 4.88, "PBEsol": 4.69, "RPBE": 4.75, "optB86b-vdW": 4.7}, "agreement": "r²SCAN, PBEsol, RPBE and optB86b-vdW put the migration barrier from 4.54 to 4.75 eV, a spread of 4% of r²SCAN's value."}, "rates": {"about": "Each is log₁₀ of a rate in s⁻¹, as ν exp(−E/kT) with that functional's energy. ν is 7.4 THz, the frequency in a sine-shaped well of the limiting hop's r²SCAN height, length and mass. That leaves out the entropy and the number of equivalent hops, which can add two or more decades, and an error of 0.1 eV is 0.75 decades at 400 °C.", "one interstitial's passages over the highest saddle": {"100 °C": {"r²SCAN": -51.3, "PBEsol": -50.1, "RPBE": -48.5, "optB86b-vdW": -49.5}, "400 °C": {"r²SCAN": -22.7, "PBEsol": -22.1, "RPBE": -21.1, "optB86b-vdW": -21.7}, "800 °C": {"r²SCAN": -9.4, "PBEsol": -9.0, "RPBE": -8.5, "optB86b-vdW": -8.8}}}, "the lowest form, in r²SCAN": {"form": "The guest is on a site of B, 0.04 Å from its centre. Empty or shared site: B (1.8 Å from the guest). An atom of B (2.1 Å from the guest) lies off the sites, 1.44 Å from an atom of B. An atom of B (2.1 Å from the guest) lies off the sites, 1.44 Å from an atom of B.", "guest's nearest atoms' distances, Å": {"B": [2.03, 2.03, 2.07, 2.08], "Hf": [2.6, 2.6, 2.63, 2.63, 2.63, 2.63]}, "guest's moment, μB": 0.0, "relaxation volume, Å³": 24.1, "atoms around the guest (x y z from it, Å)": "B -1.74 -1.04 0.00; B 1.75 -1.04 0.00; B -0.72 1.94 0.00; B 0.73 1.94 0.00; Hf 0.00 -1.89 1.79; Hf 0.00 -1.89 -1.79; Hf -1.69 0.87 1.81; Hf -1.69 0.87 -1.81; Hf 1.69 0.87 1.81; Hf 1.69 0.87 -1.81; B 1.60 -2.77 0.00; B -1.60 -2.78 0.00; B -3.21 -0.05 0.00; B 3.21 -0.05 0.00; B -1.95 2.81 0.00; B 1.95 2.81 0.00; B 0.00 -0.04 3.49; B 0.00 -0.04 -3.49"}, "the highest saddle, in r²SCAN": {"on a hop in which": "an atom of B moves 2.72 Å, an atom of B moves 2.14 Å and the guest moves 1.84 Å", "guest's nearest atoms' distances, Å": {"B": [1.79, 1.79], "Hf": [2.31]}, "guest's Bader charge, e": -0.17, "guest's Bader volume, Å³": 12.1, "guest's moment, μB": 0.0, "relaxation volume, Å³": 27.0, "atoms around the guest (x y z from it, Å)": "B 1.25 0.80 -1.00; B -1.32 -0.68 -1.00; Hf 0.87 -1.51 1.51; Hf -0.92 1.59 1.45; B -0.89 -2.29 -0.55; B 2.43 -0.37 -0.55; B -2.50 0.48 -0.56; B 0.83 2.41 -0.56; Hf 0.74 -1.28 -2.28; Hf -0.80 1.38 -2.27; Hf -2.39 -1.31 1.22; Hf 2.33 1.41 1.22; B -0.82 -0.41 3.02; B 0.76 0.50 3.02; B 0.74 -3.10 -0.51; B 2.32 -2.19 -0.51; B -2.38 2.30 -0.52; B -0.80 3.21 -0.52"}, "path": {"about": "Energies here are r²SCAN's with the quicker settings, over form A, which is the lowest with the final ones. These hops can be repeated without end, and each round advances the guest by 2.72 Å along [1 -1 0] on average.", "forms": {"A": {"energy, eV": 0.0, "form": "The guest is on a site of B, 0.04 Å from its centre. Empty or shared site: B (1.8 Å from the guest). An atom of B (2.1 Å from the guest) lies off the sites, 1.44 Å from an atom of B. An atom of B (2.1 Å from the guest) lies off the sites, 1.44 Å from an atom of B."}, "B": {"energy, eV": 0.26, "form": "The guest is on a site of B, 0.03 Å from its centre. Empty or shared site: B (1.8 Å from the guest). An atom of B (2.1 Å from the guest) lies off the sites, 1.52 Å from an atom of B. An atom of B (2.1 Å from the guest) lies off the sites, 1.52 Å from an atom of B."}, "C": {"energy, eV": 0.66, "form": "The guest is on a site of B, 0.12 Å from its centre. An atom of B (2.1 Å from the guest) lies off the sites, 1.65 Å from an atom of B."}, "D": {"energy, eV": 0.4, "form": "The guest is on a site of B, 0.03 Å from its centre. An atom of B (2.7 Å from the guest) lies off the sites, 1.47 Å from an atom of B."}, "E": {"energy, eV": 0.73, "form": "The guest is on a site of B, 0.06 Å from its centre. An atom of B (2.1 Å from the guest) lies off the sites, 1.74 Å from an atom of B."}}, "hops": [{"from": "A", "to": "B", "in which": "an atom of B moves 1.05 Å and an atom of B moves 1.05 Å", "top, eV": 0.54}, {"from": "B", "to": "C", "in which": "an atom of B moves 1.9 Å", "top, eV": 1.0}, {"from": "C", "to": "D", "in which": "an atom of B moves 0.82 Å", "top, eV": 0.79}, {"from": "D", "to": "E", "in which": "an atom of B moves 2.72 Å, an atom of B moves 2.14 Å and the guest moves 1.84 Å", "top, eV": 4.63}, {"from": "E", "to": "D", "in which": "an atom of B moves 2.72 Å, an atom of B moves 2.14 Å and the guest moves 1.84 Å", "top, eV": 4.63}, {"from": "D", "to": "C", "in which": "an atom of B moves 0.82 Å", "top, eV": 0.79}, {"from": "C", "to": "B", "in which": "an atom of B moves 1.9 Å", "top, eV": 1.0}, {"from": "B", "to": "A", "in which": "an atom of B moves 1.05 Å and an atom of B moves 1.05 Å", "top, eV": 0.54}]}, "run_times": ["r²SCAN relaxation of the perfect supercell, in our DFT code (192 atoms): 156 s on 16 vCPUs (AMD EPYC).", "r²SCAN single points at the full cutoff, on the fine mesh with a search for lower electronic states, and on the coarse mesh, in our DFT code (192 atoms): 618 s on 32 vCPUs (AMD EPYC).", "single points in PBEsol, RPBE, optB86b-vdW, in our DFT code (192 atoms): 311 s on 8 vCPUs (AMD EPYC).", "relaxations of a reference crystal or molecule in each functional, in our DFT code, 8 runs (2 to 36 atoms): 8 to 49 s each on 8 vCPUs (AMD EPYC).", "a search for forms and paths with the learned potential PET-OMat-S 1.0, which only proposes structures, 2 runs (193 atoms): 8,778 to 9,850 s each on 8 vCPUs (AMD EPYC, Intel Xeon).", "a stretch of the search for the lowest path, which is many r²SCAN relaxations and elastic bands, in our DFT code, 3 runs (193 atoms): 1,303 to 2,703 s each on one H100.", "a search for forms and paths with the learned potential PET-MAD-S 1.6, which only proposes structures (193 atoms): 10,658 s on 8 vCPUs (Intel Xeon).", "r²SCAN single points at the full cutoff, on the fine mesh with a search for lower electronic states, and on the coarse mesh, in our DFT code, 4 runs (193 atoms): 43 to 54 s each on one H100.", "single points in PBEsol, RPBE, optB86b-vdW, in our DFT code (193 atoms): 33 s on one H100."]}